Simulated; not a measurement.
{"film": "amorphous HfO₂", "guest": "Hf", "charge": "+4", "method": "Plane-wave PAW DFT in our DFT code, at Γ, in fixed periodic cells with one added atom of the guest. Many starts were proposed by a learned potential, and r²SCAN found every structure here, with a cutoff of 330 eV, coarse grids and a held total spin. Energies are single points at those structures, with a free spin and the program's search for lower electronic states, in r²SCAN, r²SCAN+rVV10 and PBEsol at 570 eV, and in HSE06 and DD-PBE0 at 510 eV. (The cutoffs are smooth, and the program's warnings quote their upper ends, 10% higher.) Another method may prefer another site, spin or path than r²SCAN's. DD-PBE0 is PBE0 with 1/ε∞ of exact exchange, here 0.23. A full shell with a wide gap was tested for a magnetic state only in r²SCAN. There is no spin–orbit coupling, and no thermal or zero-point term. A cell's highest filled and lowest empty Kohn–Sham levels are given where they lie at the guest, shifted for its images, which can put them outside the gap.", "cells": "The film is modelled by 6 periodic cells, with no surface, which were chosen from 12 for a low energy and a wide gap. First the learned potential PET-MAD-S 1.6 quenched them from the melt at a median rate of about 70 K/ps, with springs to keep hot anions from pairing. r²SCAN, in an earlier build of our DFT code, then aged each by keeping whichever of over 100 local disturbances lowered it, and r²SCAN+rVV10 relaxed it to zero stress. This record uses 4 of them.", "check_against_measurements": "This film and charge haven't been checked. In the method's main check, which it missed, singly charged ions' barriers in SiO₂ and As₂Se₃ were about a quarter too low. Six looser comparisons were from 56% too low to 31% too high, and four disputed or doubtful measurements were missed by factors of 2 to 9.", "known_errors": "Cells' barriers scatter by a median 21% of their mean. A missed chain leaves a barrier too high, and a missed site too low. Searched twice as hard from another seed, 11 barriers under 2.8 eV moved by a mean of 7% (37% at worst). Higher ones are usually too high: 11 moved by a mean of 12% (39% at worst), mostly downwards. The RPA, at r²SCAN's structures, differed from 113 full shells' barriers by a mean of 4%, and VASP's r²SCAN from 14 barriers by 1%. In cells four times as large, 9 barriers at charge +1 moved by a mean of 1.4%, and 3 other saddles weren't found again. Real films have rarer and deeper traps, and other defects, than a few small cells do.", "film_alone": {"atoms_in_a_cell": {"Hf": 36, "O": 72}, "density_g_per_cm3": 9.71, "r²SCAN_permittivity_at_Γ_as_a_median_of_three_cells": {"static": 19.0, "optical": 4.43}, "gap_at_Γ_eV": {"r²SCAN": 4.46, "r²SCAN+rVV10": 4.43, "PBEsol": 3.91, "HSE06": 5.57, "DD-PBE0": 6.14}}, "definitions": "A cell's barrier is the highest top on the lowest chain of hops found that takes the guest from its lowest site to a site at least 10 Å away, and counts from the lowest site. The search, in r²SCAN, pulled the guest from the low sites in many directions, ran elastic bands between some of them, converged the saddles that mattered, and relaxed to both sides of each. The other methods were run only at the first site and r²SCAN's one or two highest tops, so they can miss their own highest. It's that atom's own barrier, with no field and no other defect. The charge is the whole cell's, and the barrier has no correction for its images. The film's strain energy is that of its atoms as they stand, with the guest taken away, over the untouched film. Its lasting change compares the last site with the first, each emptied and relaxed. Two of the film's atoms count as bonded up to 0.33 Å over their covalent radii's sum, unless both are Si, Ge, B or P and they share two or more N, O or C neighbours. A bond is listed as broken or made only if their distance also changes by over 0.5 Å, and a metal's contacts with metals, Si or Ge aren't listed.", "this_charge's_mean_energy_over_the_stablest_at_mid-gap_eV": {"r²SCAN": 0.0, "HSE06": 0.0}, "methods_spread_percent_of_r²SCAN's": 10, "methods_agree_on_the_cells'_order": true, "by_cell": {"cell 1": {"search": "12 paths that a learned potential proposed, 628 pulls and 19 bands met 422 sites and 72 converged saddles, in 35,839 force calls, of which the last 3,618 gained little or nothing.", "r²SCAN": {"lowest_site": {"film's_bonds_changed": {"broken": {"Hf–O": 32}, "made": {"Hf–O": 35}}, "neighbours_Å": "O 2.02, O 2.04, O 2.06, O 2.08, O 2.13, O 2.23", "guest's_Bader_charge_e": 2.68, "cell's_moment_μB": 0, "film's_strain_energy_eV": 7.66, "atoms_within_3.6_Å_of_the_guest_xyz": "O 0.86 -0.94 -1.57; O -1.92 0.68 0.17; O 0.54 1.51 -1.29; O 1.26 -1.17 1.17; O 0.68 1.55 1.30; O -1.19 -1.84 -0.40; Hf -2.98 -1.09 0.52; Hf -1.24 2.60 -1.48; Hf -0.12 -3.06 1.10; O -1.68 -1.90 2.04; Hf 2.11 0.32 -2.46; Hf 1.61 3.10 -0.03; O -1.82 1.06 -2.81; O -1.39 1.29 3.02; O 1.61 -3.18 -0.40; Hf 2.11 -0.15 2.90"}, "highest_top": {"distance_from_the_lowest_site_Å": 7.2, "film's_bonds_changed_since_then": {"broken": {"Hf–O": 10}, "made": {"Hf–O": 10}}, "neighbours_Å": "O 2.02, O 2.03, O 2.04, O 2.11, O 2.16, O 2.21", "guest's_Bader_charge_e": 2.61, "cell's_moment_μB": 0, "film's_strain_energy_eV": 12.9, "atoms_within_3.6_Å_of_the_guest_xyz": "O 1.69 1.08 0.26; O -0.13 0.46 1.97; O -1.96 0.15 -0.53; O -0.18 -1.64 -1.31; O -0.11 -1.84 1.14; O 0.26 1.13 -1.89; Hf -1.96 -2.08 -0.08; Hf 1.00 2.73 -0.79; Hf -0.04 -0.44 -3.14; Hf 1.64 1.55 2.30; O -2.19 1.89 1.45; O 0.43 3.03 1.15; Hf 0.99 -3.15 -0.06; O 2.44 -2.21 -0.86; Hf -0.11 -1.32 3.14; O -2.84 -1.30 1.54; O -1.00 3.18 -1.22; O 1.97 -0.83 -2.89"}, "hops": [{"top_eV": 2.0, "neighbours_at_the_top_Å": "O 1.96, O 1.99, O 2.00, O 2.05, O 2.09", "next_site_eV": 0.81, "neighbours_there_Å": "O 1.96, O 2.05, O 2.07, O 2.09, O 2.23, O 2.24", "guest_moves_Å": 2.8, "film's_largest_move_Å": 1.4, "lesser_sites_passed": 1}, {"top_eV": 6.64, "top_is": "the highest point of a pull or a band, as no saddle converged", "neighbours_at_the_top_Å": "O 1.94, O 2.00, O 2.20, O 2.23, O 2.25, O 2.34, O 2.36, O 2.52, Hf 2.71", "next_site_eV": 2.76, "neighbours_there_Å": "O 2.00, O 2.01, O 2.02, O 2.10, O 2.25, O 2.40, O 2.93", "guest_moves_Å": 2.3, "film's_largest_move_Å": 2.4}, {"top_eV": 5.14, "neighbours_at_the_top_Å": "O 2.00, O 2.02, O 2.04, O 2.18, O 2.19, O 2.21, O 2.88", "next_site_eV": 4.06, "neighbours_there_Å": "O 2.06, O 2.06, O 2.11, O 2.18, O 2.19, O 2.21, O 2.38", "guest_moves_Å": 1.5, "film's_largest_move_Å": 1.9}, {"top_eV": 4.28, "neighbours_at_the_top_Å": "O 2.02, O 2.07, O 2.08, O 2.10, O 2.12, O 2.20, O 2.30", "next_site_eV": 4.0, "neighbours_there_Å": "O 2.03, O 2.07, O 2.08, O 2.12, O 2.16, O 2.19, O 2.24", "guest_moves_Å": 0.2, "film's_largest_move_Å": 1.7, "lesser_sites_passed": 1}, {"top_eV": 7.15, "neighbours_at_the_top_Å": "O 2.02, O 2.03, O 2.04, O 2.11, O 2.16, O 2.21", "next_site_eV": 3.11, "neighbours_there_Å": "O 1.99, O 2.06, O 2.06, O 2.11, O 2.19, O 2.30, O 2.88", "guest_moves_Å": 2.8, "film's_largest_move_Å": 2.3}, {"top_eV": 5.29, "neighbours_at_the_top_Å": "O 1.92, O 1.95, O 1.96, O 2.00, O 2.71", "next_site_eV": 4.57, "neighbours_there_Å": "O 1.96, O 1.99, O 2.05, O 2.09, O 2.27, O 2.43", "guest_moves_Å": 3.1, "film's_largest_move_Å": 1.0, "lesser_sites_passed": 1}], "film's_bonds_changed_at_the_end": {"broken": {"Hf–O": 14}, "made": {"Hf–O": 16}}, "lasting_change_in_the_film_eV": 2.76}}, "cell 2": {"search": "8 paths that a learned potential proposed, 273 pulls and 14 bands met 236 sites and 50 converged saddles, in 18,796 force calls, of which the last 1,234 gained little or nothing.", "r²SCAN": {"lowest_site": {"film's_bonds_changed": {"broken": {"Hf–O": 22}, "made": {"Hf–O": 24}}, "neighbours_Å": "O 2.07, O 2.09, O 2.13, O 2.13, O 2.15, O 2.18, O 2.35", "guest's_Bader_charge_e": 2.67, "cell's_moment_μB": 0, "film's_strain_energy_eV": 5.95, "atoms_within_3.6_Å_of_the_guest_xyz": "O -1.61 -0.64 -1.13; O 1.69 0.00 1.23; O 1.45 -1.12 -1.07; O 0.11 -1.97 0.81; O 1.04 1.55 -1.05; O -1.56 -0.08 1.51; O 0.17 2.07 1.08; Hf -3.01 0.54 0.20; Hf 2.34 -1.95 0.59; Hf 2.39 1.93 0.65; Hf 0.04 -1.44 2.80; O -2.13 2.33 -0.19; Hf 2.10 0.26 -2.41; O 0.23 -0.24 -3.35; Hf -0.37 3.35 -0.55; O -0.21 0.50 3.45; O -1.02 2.35 -2.46"}, "highest_top": {"distance_from_the_lowest_site_Å": 10.5, "film's_bonds_changed_since_then": {"broken": {"Hf–O": 28}, "made": {"Hf–O": 31}}, "neighbours_Å": "O 1.95, O 1.99, O 2.04, O 2.06, O 2.21, O 2.35", "guest's_Bader_charge_e": 2.6, "cell's_moment_μB": 0, "film's_strain_energy_eV": 8.74, "atoms_within_3.6_Å_of_the_guest_xyz": "O 0.00 -1.84 0.65; O 0.99 -0.81 -1.52; O -0.38 1.91 -0.61; O 1.98 0.48 0.34; O -2.16 -0.35 -0.26; O 0.09 -0.12 2.35; Hf 1.83 2.01 -1.02; Hf -1.88 -0.75 2.10; O -2.21 1.24 1.57; Hf -2.42 1.71 -0.65; Hf 0.73 -2.91 -1.04; Hf 1.38 -1.83 2.22; Hf 3.18 -0.97 -0.80; O 1.12 1.57 -2.83; O 2.47 -2.47 0.57"}, "hops": [{"top_eV": 1.62, "neighbours_at_the_top_Å": "O 1.97, O 1.99, O 2.00, O 2.06, O 2.19", "next_site_eV": 0.08, "neighbours_there_Å": "O 2.01, O 2.02, O 2.02, O 2.13, O 2.20, O 2.24, O 2.38", "guest_moves_Å": 2.5, "film's_largest_move_Å": 1.3}, {"top_eV": 5.15, "neighbours_at_the_top_Å": "O 2.03, O 2.10, O 2.18, O 2.27, O 2.41, O 2.41, O 2.42, O 2.59, O 2.73", "next_site_eV": 0.19, "neighbours_there_Å": "O 1.96, O 2.08, O 2.10, O 2.11, O 2.18, O 2.21", "guest_moves_Å": 8.0, "film's_largest_move_Å": 3.1, "lesser_sites_passed": 15}, {"top_eV": 3.1, "neighbours_at_the_top_Å": "O 2.04, O 2.06, O 2.10, O 2.12, O 2.15, O 2.21, O 2.24", "next_site_eV": 0.3, "neighbours_there_Å": "O 2.00, O 2.08, O 2.13, O 2.13, O 2.16, O 2.20, O 2.47", "guest_moves_Å": 1.8, "film's_largest_move_Å": 4.4, "lesser_sites_passed": 5}, {"top_eV": 4.37, "neighbours_at_the_top_Å": "O 1.91, O 1.99, O 2.08, O 2.08, O 2.11", "next_site_eV": 1.48, "neighbours_there_Å": "O 2.00, O 2.08, O 2.09, O 2.14, O 2.20, O 2.28, O 2.30", "guest_moves_Å": 2.7, "film's_largest_move_Å": 1.4, "lesser_sites_passed": 3}, {"top_eV": 3.17, "neighbours_at_the_top_Å": "O 1.95, O 2.06, O 2.12, O 2.16, O 2.17, O 2.40, O 2.72, O 2.97", "next_site_eV": 1.21, "neighbours_there_Å": "O 2.00, O 2.07, O 2.08, O 2.13, O 2.19, O 2.27, O 2.42", "guest_moves_Å": 0.1, "film's_largest_move_Å": 1.4, "lesser_sites_passed": 1}, {"top_eV": 5.51, "neighbours_at_the_top_Å": "O 1.95, O 1.99, O 2.04, O 2.06, O 2.21, O 2.35", "next_site_eV": 3.44, "neighbours_there_Å": "O 2.04, O 2.06, O 2.08, O 2.10, O 2.12, O 2.19, O 2.38", "guest_moves_Å": 3.5, "film's_largest_move_Å": 1.1}], "film's_bonds_changed_at_the_end": {"broken": {"Hf–O": 25}, "made": {"Hf–O": 28}}, "lasting_change_in_the_film_eV": 0.37}}, "cell 3": {"search": "17 paths that a learned potential proposed, 675 pulls and 34 bands met 482 sites and 107 converged saddles, in 42,430 force calls, of which the last 5,931 gained little or nothing. It had gone on from a lower site that was found after it first ended.", "r²SCAN": {"lowest_site": {"film's_bonds_changed": {"broken": {"Hf–O": 78}, "made": {"Hf–O": 76}}, "neighbours_Å": "O 2.02, O 2.04, O 2.06, O 2.08, O 2.12, O 2.22, O 2.74", "guest's_Bader_charge_e": 2.66, "cell's_moment_μB": 0, "film's_strain_energy_eV": 6.13, "atoms_within_3.6_Å_of_the_guest_xyz": "O -0.74 -1.87 -0.18; O -0.36 -0.04 2.01; O -0.87 0.57 -1.78; O 1.77 -0.96 0.55; O 1.51 1.27 -0.79; O -0.78 2.03 0.42; O 1.42 -1.09 -2.07; Hf 0.93 0.81 -2.86; Hf 1.70 -2.60 -0.65; Hf -1.59 2.48 -1.52; Hf -0.96 1.82 2.61; Hf 1.19 3.11 0.45; Hf 3.36 0.28 0.11; Hf -0.45 -1.95 2.78; Hf -2.74 -2.19 0.03; O -3.56 -0.23 0.03"}, "highest_top": {"distance_from_the_lowest_site_Å": 5.2, "film's_bonds_changed_since_then": {"broken": {"Hf–O": 17}, "made": {"Hf–O": 16}}, "neighbours_Å": "O 1.96, O 1.98, O 2.04, O 2.06, O 2.19, O 2.62", "guest's_Bader_charge_e": 2.59, "cell's_moment_μB": 0, "film's_strain_energy_eV": 10.68, "atoms_within_3.6_Å_of_the_guest_xyz": "O 1.58 -1.14 -0.18; O -0.36 -0.01 1.95; O 1.41 1.47 0.16; O -1.07 -0.15 -1.75; O -1.29 1.76 0.16; O -0.49 -2.40 0.95; Hf 1.10 -1.59 2.01; Hf 0.55 0.34 -3.07; Hf -0.83 2.28 2.10; O 2.61 -0.10 2.07; O -3.00 -0.84 1.51; Hf -2.22 2.22 -1.65"}, "hops": [{"top_eV": 1.21, "neighbours_at_the_top_Å": "O 2.05, O 2.05, O 2.09, O 2.09, O 2.17, O 2.26, O 2.76", "next_site_eV": 0.54, "neighbours_there_Å": "O 2.02, O 2.04, O 2.05, O 2.06, O 2.23, O 2.23, O 2.77", "guest_moves_Å": 0.3, "film's_largest_move_Å": 1.6, "lesser_sites_passed": 1}, {"top_eV": 2.89, "neighbours_at_the_top_Å": "O 1.98, O 2.00, O 2.01, O 2.12, O 2.17, O 2.81, O 3.00", "next_site_eV": 2.3, "neighbours_there_Å": "O 2.01, O 2.02, O 2.07, O 2.09, O 2.12, O 2.28, O 2.68", "guest_moves_Å": 1.8, "film's_largest_move_Å": 1.2, "lesser_sites_passed": 1}, {"top_eV": 4.3, "top_is": "the highest point of a pull or a band, as no saddle converged", "neighbours_at_the_top_Å": "O 1.89, O 2.08, O 2.11, O 2.12, O 2.14, O 2.55", "next_site_eV": 0.64, "neighbours_there_Å": "O 2.00, O 2.01, O 2.02, O 2.10, O 2.22, O 2.30", "guest_moves_Å": 3.0, "film's_largest_move_Å": 2.2, "lesser_sites_passed": 4}, {"top_eV": 5.97, "top_is": "the highest point of a pull or a band, as no saddle converged", "neighbours_at_the_top_Å": "O 1.96, O 1.98, O 2.04, O 2.06, O 2.19, O 2.62", "next_site_eV": 1.59, "neighbours_there_Å": "O 1.99, O 2.03, O 2.07, O 2.10, O 2.13, O 2.32", "guest_moves_Å": 5.0, "film's_largest_move_Å": 2.2, "lesser_sites_passed": 4}, {"top_eV": 5.23, "neighbours_at_the_top_Å": "O 1.93, O 1.94, O 1.96, O 2.00, O 2.16, O 2.69", "next_site_eV": 3.36, "neighbours_there_Å": "O 1.97, O 2.02, O 2.06, O 2.09, O 2.10, O 2.15", "guest_moves_Å": 2.5, "film's_largest_move_Å": 2.2, "lesser_sites_passed": 1}, {"top_eV": 4.69, "neighbours_at_the_top_Å": "O 1.91, O 2.03, O 2.08, O 2.11, O 2.26, O 2.56, O 2.59", "next_site_eV": 4.05, "neighbours_there_Å": "O 1.93, O 2.02, O 2.05, O 2.05, O 2.18, O 2.30", "guest_moves_Å": 2.0, "film's_largest_move_Å": 0.9}], "film's_bonds_changed_at_the_end": {"broken": {"Hf–O": 31}, "made": {"Hf–O": 27}}, "lasting_change_in_the_film_eV": 2.07}}, "cell 4": {"search": "14 paths that a learned potential proposed, 341 pulls and 12 bands met 245 sites and 71 converged saddles, in 18,022 force calls, of which the last 917 gained little or nothing.", "r²SCAN": {"lowest_site": {"film's_bonds_changed": {"broken": {"Hf–O": 12}, "made": {"Hf–O": 14}}, "neighbours_Å": "O 2.00, O 2.07, O 2.08, O 2.15, O 2.20, O 2.20", "guest's_Bader_charge_e": 2.71, "cell's_moment_μB": 0, "film's_strain_energy_eV": 8.18, "atoms_within_3.6_Å_of_the_guest_xyz": "O -1.86 -0.15 -0.72; O -0.02 2.05 -0.29; O 0.84 0.07 -1.90; O 1.02 -1.88 -0.25; O 0.64 0.64 2.00; O -0.97 -1.45 1.34; Hf 0.89 2.26 -2.15; Hf -3.02 -0.95 0.81; Hf -0.43 -3.25 0.54; O -2.36 0.18 2.43; Hf -0.63 -0.61 3.30; O -1.08 -2.91 -1.49; O 2.74 1.86 -1.33; Hf 0.53 -2.34 -2.66"}, "highest_top": {"distance_from_the_lowest_site_Å": 8.3, "film's_bonds_changed_since_then": {"broken": {"Hf–O": 20}, "made": {"Hf–O": 18}}, "neighbours_Å": "O 1.97, O 2.03, O 2.06, O 2.08, O 2.16, O 2.72, O 2.85", "guest's_Bader_charge_e": 2.67, "cell's_moment_μB": 0, "film's_strain_energy_eV": 9.26, "atoms_within_3.6_Å_of_the_guest_xyz": "O 0.88 0.86 1.54; O 1.72 -0.93 -0.57; O -1.26 -1.63 -0.11; O -1.73 0.79 0.85; O 0.76 1.81 -0.90; O -1.65 1.11 -1.86; O 0.94 -2.17 1.58; Hf 2.47 0.67 -1.58; Hf -0.53 2.21 2.13; O 1.14 0.35 -3.03; Hf 0.05 -3.28 -0.13; Hf -3.12 -0.93 0.59; Hf -0.15 2.04 -2.87; Hf -2.83 2.15 -0.41"}, "hops": [{"top_eV": 2.97, "neighbours_at_the_top_Å": "O 1.92, O 1.92, O 2.01, O 2.16, O 2.28, O 2.65", "next_site_eV": 1.61, "neighbours_there_Å": "O 1.93, O 1.98, O 2.04, O 2.09, O 2.12, O 2.25", "guest_moves_Å": 2.5, "film's_largest_move_Å": 1.2, "lesser_sites_passed": 2}, {"top_eV": 2.31, "neighbours_at_the_top_Å": "O 1.91, O 2.02, O 2.08, O 2.08, O 2.11, O 2.28", "next_site_eV": 1.18, "neighbours_there_Å": "O 2.06, O 2.07, O 2.07, O 2.12, O 2.15, O 2.31, O 2.39", "guest_moves_Å": 0.2, "film's_largest_move_Å": 1.3, "lesser_sites_passed": 1}, {"top_eV": 2.1, "neighbours_at_the_top_Å": "O 1.96, O 2.00, O 2.09, O 2.29, O 2.39, O 2.44, O 2.71, O 2.76", "next_site_eV": 1.42, "neighbours_there_Å": "O 1.99, O 2.01, O 2.14, O 2.15, O 2.15, O 2.25, O 2.77", "guest_moves_Å": 1.7, "film's_largest_move_Å": 1.1}, {"top_eV": 3.67, "neighbours_at_the_top_Å": "O 1.90, O 1.92, O 2.07, O 2.20, O 2.27, O 2.94", "next_site_eV": 1.21, "neighbours_there_Å": "O 1.98, O 2.00, O 2.04, O 2.13, O 2.18, O 2.21", "guest_moves_Å": 1.6, "film's_largest_move_Å": 1.8, "lesser_sites_passed": 1}, {"top_eV": 3.99, "neighbours_at_the_top_Å": "O 1.92, O 1.97, O 1.98, O 2.08, O 2.70, O 2.70, O 2.74", "next_site_eV": 1.52, "neighbours_there_Å": "O 2.02, O 2.06, O 2.09, O 2.10, O 2.14, O 2.15, O 2.59", "guest_moves_Å": 3.2, "film's_largest_move_Å": 1.7, "lesser_sites_passed": 3}, {"top_eV": 4.03, "neighbours_at_the_top_Å": "O 1.97, O 2.03, O 2.06, O 2.08, O 2.16, O 2.72, O 2.85", "next_site_eV": 2.61, "neighbours_there_Å": "O 2.08, O 2.08, O 2.09, O 2.09, O 2.17, O 2.21", "guest_moves_Å": 3.6, "film's_largest_move_Å": 1.1, "lesser_sites_passed": 3}], "film's_bonds_changed_at_the_end": {"broken": {"Hf–O": 20}, "made": {"Hf–O": 18}}, "lasting_change_in_the_film_eV": -0.04}}}, "doubts": ["Some of these results are doubtful; see the notes after them."], "notes_on_the_results": {"doubts": ["In cell 1 the guest leaves the film damaged, so a lower way probably exists, which may be a collective one.", "The search in cell 2 was still finding lower chains or sites near its end.", "The highest top in cell 3 is the highest point of a pull or a band, as no saddle converged, so it's rough, and more often too high than too low.", "In cell 3 the guest leaves the film damaged, so a lower way probably exists, which may be a collective one.", "The search in cell 4 was still finding lower chains or sites near its end."]}, "run_times": ["further relaxations at one charge, in r²SCAN at the searches' cutoff, in our DFT code, 4 runs (109 atoms): 62 to 87 s each on one H100.", "a stretch of the search for hops, in r²SCAN at the searches' cutoff, in our DFT code, 13 runs (109 atoms): 352 to 2,016 s each on one H100.", "searches for saddles and their ends with a learned potential, and not DFT, 10 runs (109 atoms): 771 to 1,143 s each on one shared H100.", "saddles from proposed paths, in r²SCAN at the searches' cutoff, in our DFT code, 5 runs (109 atoms): 99 to 424 s each on one H100.", "bands that could complete a lower chain, in r²SCAN at the searches' cutoff, in our DFT code, 5 runs (109 atoms): 20 to 36 s each on one H100.", "single points in r²SCAN, with the search for lower states, in our DFT code, 17 runs (108 to 109 atoms): 277 to 1,086 s each on 8 vCPUs (AMD EPYC 9755).", "single points in r²SCAN, then r²SCAN+rVV10, then PBEsol, with the search for lower states, in our DFT code, 9 runs (109 atoms): 186 to 250 s each on 8 vCPUs (AMD EPYC 9755).", "single points in HSE06, then DD-PBE0, with the search for lower states, in our DFT code, 9 runs (109 atoms): 17 to 27 s each on one H100.", "relaxations of the film with the guest taken out, in r²SCAN at the searches' cutoff, in our DFT code, 5 runs (108 atoms): 242 to 976 s each on 4 vCPUs (AMD EPYC, AMD EPYC 9755)."]}